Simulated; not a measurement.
{"formula": "Sc5Ir4In", "space_group": "P4/mmm", "property": "Mössbauer parameters", "of": {"nucleus": "193Ir"}, "method": {"name": "r²SCAN", "program": "dft", "known_error": "These runs use's own PAW data, which differ from the ground state's."}, "notes": ["Spin–orbit coupling is left out, which can move the gradients at and beside Ir and In. In our tests it moved some heavy elements' by next to nothing, and Bi's in Bi₂Se₃ by over half."], "structure": {"cell": {"a": 3.151, "c": 18.019}, "sites": [["Sc", "1a", 0, 0, 0], ["Sc", "2g", 0, 0, 0.1836], ["Sc", "2g", 0, 0, 0.3685], ["Ir", "2h", 0.5, 0.5, 0.0921], ["Ir", "2h", 0.5, 0.5, 0.2782], ["In", "1d", 0.5, 0.5, 0.5]], "relaxed_in": "r²SCAN", "starting_structure": "a calculated one from the Alexandria database"}, "values": {"sites": {"Ir1": {"isomer_shift_mm_per_s": 1.26, "quadrupole_splitting_mm_per_s": 1.86, "Vzz_1e21_V_per_m2": 12.0, "asymmetry": 0, "Vzz_axis": "along c"}, "Ir2": {"isomer_shift_mm_per_s": 1.39, "quadrupole_splitting_mm_per_s": 1.57, "Vzz_1e21_V_per_m2": 10.2, "asymmetry": 0, "Vzz_axis": "along c"}}, "mean_isomer_shift_mm_per_s": 1.32}, "ground_state": {"method": "r²SCAN", "program": "dft", "energy_above_hull_meV_per_atom": 0, "magnetic_order": "none"}, "notes_on_the_results": {"notes": ["The parameters are for atoms at rest. Velocities are for the γ ray of 73 keV. The splitting has the sign of eQVzz, for the ground level's tabulated quadrupole moment Q of +751 mb (Stone, IAEA, INDC(NDS)-0833, 2021). A site's number counts its element's sites in the structure's order.", "By Löwdin's projections in the DFT code, Ir1's d orbitals hold 8.12 electrons, and dxy + dx²−y² − (dxz + dyz)/2 − dz² is −0.05, with z along the axis of Vzz; Ir2's d orbitals hold 8.10 electrons, and dxy + dx²−y² − (dxz + dyz)/2 − dz² is −0.09, with z along the axis of Vzz. These counts move charge from anions to cations, so they compare only between sites with like neighbours, and to about 0.03 electron. A positive imbalance makes Vzz more positive, but uneven p orbitals, which aren't counted, often outweigh it.", "The isomer shift is against Ir metal, from the density at the nucleus by a straight line that is fitted to the measured shifts of 7 sites. So few sites make the known error itself unsure, and five of them are complex ions, which we calculated in salts of our own choice."]}, "run_times": {"this_property": ["r²SCAN single point with electric field gradients (10 atoms, 2,166 k-points): 94 s on 4 vCPUs (Intel Xeon).", "r²SCAN single point with electric field gradients on a coarser k-mesh as a check (10 atoms, 1,176 k-points): 37 s on 4 vCPUs (Intel Xeon).", "r²SCAN single point (10 atoms, 484 k-points): 27 s on 4 vCPUs (AMD EPYC).", "Together these used 11 vCPU-minutes."]}}